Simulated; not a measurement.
{"fragment": "SiH2I", "formula": "SiH2I", "covered_by": "iPr-dad*, 1 in the cell, or 0.7 a nm²", "abbreviations": {"iPr-dad": "1,4-diisopropyl-1,4-diazabutadiene, C8H16N2"}, "face": "CoSi₂(111)", "about": "Part of a network of reactions for the thermal atomic layer deposition of CoSi2 on itself. The slab was cut from the crystal at rev-vdW-DF2's lattice (a = 5.349 Å), and is 10.7 Å thick, with its lowest 50% of atoms held and Si outermost. In rev-vdW-DF2 it had the lowest surface energy of 18 endings of 9 low-index faces that aren't polar, each in its smallest cell, at chemical potentials midway between those of the film's equilibria with its two neighbouring solids. In rev-vdW-DF2's tests of this slab with Cl, CO and an adatom, a finer k-mesh than the energies' moved an energy of adsorption by up to 0.02 eV (1.6%), a wider cell (where the site was the same) by 0.01 eV (1.2%), and more held layers by 0.09 eV (7.5%), where the percentages are of those energies' mean size.", "method": "Plane-wave PAW DFT in our DFT code. rev-vdW-DF2 made the structures and vibrations, from starts that learned potentials proposed, and r²SCAN+rVV10, optB88-vdW and RPBE are single points on those structures. optB88-vdW is close kin to rev-vdW-DF2, so their agreement shows little. RPBE has no dispersion, so it binds large fragments too weakly, to the slab and to each other. A star marks what is adsorbed. Energies are electronic, with no zero-point energy unless they say so. PET-MAD ran with D3 dispersion. The slab is Co48Si96, with its lowest 72 atoms held, in a cell of 1.49 nm² by 27.5 Å, with a dipole correction. Its k-mesh is 2×2 shifted for structures and 3×3 shifted for energies, which are extrapolated from a Gaussian smearing of 0.2 eV. Each energy had a search for lower electronic states. rev-vdW-DF2's also tested for a magnet, and the other methods have spin only where it found one. In a bond or a structure the slab's atoms are marked (s) and the layer's (l), and z is from the slab's highest atom under the layer alone. Atoms count as bonded within 1.22 times the sum of their covalent radii plus 0.1 Å, and hollows of different stacking aren't told apart. Wavenumbers are with the slab held still, so by the reduced mass the stretch of a bond to one of its atoms is too low, by up to about half where that atom is much the lighter. The layer is held still too, so the stretch of a heavy atom's bond to one of its light atoms can be several times too low. The layer's copies are spectators, and whatever the equation names is added to them. Every structure has that same count, which stay whole on the slab but are arranged anew, and its energy is taken against the layer alone, as its own search arranged it, which needn't be the lowest way. What is added can squeeze the spectators into the rest of a small cell, which can cost more than on a wide face at this coverage. Only a metal atom that is added, bare or in a complex, may bond to spectators, and not if one of its ligands is their like. Any other bond to one counts as another species, and so as another step. Whether such a layer would form, or last at a process's temperature, isn't tested here.", "the_layer_alone_in_rev-vdW-DF2": {"copies_by_their_bonds": {"N to 1 Co and 1 Si (×2)": 1}}, "known_errors": ["Against 9 binding energies of H, O and small molecules on Ru, Rh and Ir, derived from measurements, the mean absolute error was 0.33 eV (29% of the mean size) in rev-vdW-DF2, 0.49 (43%) in r²SCAN+rVV10, 0.33 (29%) in optB88-vdW and 0.29 (25%) in RPBE. In rev-vdW-DF2, all of them were too strong. RPBE's error is mostly that of NH₃ and two alkanes, which it binds too weakly or not at all. In rev-vdW-DF2, 7 differences between them of over 0.2 eV (0.61 on average) were 25% off, and 100% had the right sign. So rev-vdW-DF2 missed our pass mark (0.2 eV and 25%, with differences under 50% off and 85% right in sign). Trends between faces are barely tested. No measured case had a halogen, a precursor or a large ligand, or was on Mo or a compound.", "That check is of clean faces. Among spectators only two values were checked, water's binding among O on Ru and CO's barrier to burning among O on Rh (with 0.44 of a layer, against the measured 0.5), and the mean absolute error was 0.18 eV (20% of the mean size) in rev-vdW-DF2, 0.33 (37%) in r²SCAN+rVV10, 0.18 (21%) in optB88-vdW and 0.27 (30%) in RPBE. These are too few for a pass.", "A lower arrangement may exist. A fragment that is no step's reactant has seldom had such a start.", "Of 161 random states and tops on covered faces, a search twice as long from another seed found one lower by over 0.1 eV for 29 (18%), by 1.12 eV at most, and only a higher one for 25. It found one for 1 of the 2 that had none.", "In 14 random cases with no spin in the narrower cells, VASP's r²SCAN+rVV10 gave the saddles' heights over their two ends within 0.008 eV of this program's on average (1.0% of their mean size), and 0.04 eV at worst."], "search": "The learned potential PET-MAD relaxed 68 starts, and then 32 changes to the lowest. Some were set aside, as it broke up (1 start). Another learned potential relaxed the lowest again. DFT relaxed 4 of the proposed structures.", "reaction": "SiH4(g) + HI(g) → SiH2I* + 1.5 H2(g)", "its_energy_eV": {"covered": {"rev-vdW-DF2": -2.01, "r²SCAN+rVV10": -2.19, "optB88-vdW": -1.99, "RPBE": -1.15, "range": "1.04 eV, 57% of their mean size (0.20 eV without RPBE)", "signs": "agree"}, "clean": {"rev-vdW-DF2": -1.8, "r²SCAN+rVV10": -1.96, "optB88-vdW": -1.77, "RPBE": -1.09}}, "rise_from_the_clean_face_eV": {"rev-vdW-DF2": -0.2, "r²SCAN+rVV10": -0.24, "optB88-vdW": -0.23, "RPBE": -0.06, "range": "0.18 eV, 99% of their mean size (0.04 eV without RPBE)", "signs": "agree"}, "in_rev-vdW-DF2": {"bonded": "Si to 1 Co and 2 Si", "bonded_on_the_clean_face": "Si to 1 Co and 1 Si", "bonds_to_the_slab_Å": {"Si1–Co(s)": [2.3], "Si1–Si(s)": [2.79, 2.91]}, "own_bonds_Å": {"Si1–H2": 1.5, "Si1–H3": 1.5, "Si1–I4": 2.59}, "bader_charge_e": -0.12, "bader_charges_e": {"Si1": 1.67, "H2": -0.64, "H3": -0.64, "I4": -0.51}, "work_function_eV": {"the_layer_alone": 4.18, "with_it": 4.53}, "wavenumbers_cm-1": "24 35 70 108 238 292 449 656 706 882 2066 2077", "to_the_nearest_spectators_Å": ["I4–H(l) 3.56"], "structure_Å": "Si1 0.00 0.00 1.75; H2 -0.71 -1.17 2.36; H3 1.34 0.09 2.42; I4 -1.21 1.88 3.05; Co(s) -0.02 0.15 -0.55; Si(s) 1.11 -1.81 -0.06; Si(s) -2.24 0.14 -0.11; H(l) -3.54 -0.71 3.80"}, "notes": ["Some of the clean face's values are from a cell of another width."], "run_times": ["a search for a fragment's layers with the learned potential PET-MAD (274 atoms): 5,647 s on 16 vCPUs (AMD EPYC).", "anneals by molecular dynamics, and relaxations with a learned potential, and not DFT (170 atoms): 119 s on one shared H100.", "relaxations with a learned potential, and not DFT, 2 runs (170 to 174 atoms): 2 s each on one shared H100.", "rev-vdW-DF2 relaxation of a slab in our DFT code, 9 runs (170 to 174 atoms): 177 to 687 s each on 16 vCPUs (AMD EPYC, Intel Xeon).", "rev-vdW-DF2 single point on a slab in our DFT code, with a search for lower electronic states, 4 runs (170 to 174 atoms): 102 to 1,217 s each on 16 vCPUs (AMD EPYC, Intel Xeon).", "a search for a fragment's poses with the learned potential PET-MAD (148 atoms): 428 s on 16 vCPUs (Intel Xeon).", "a search for a fragment's poses among spectators with the learned potential PET-MAD (174 atoms): 840 s on 16 vCPUs (Intel Xeon).", "r²SCAN+rVV10 single point on a slab in our DFT code, with a search for lower electronic states, 2 runs (170 to 174 atoms): 337 to 453 s each on 16 vCPUs (AMD EPYC, Intel Xeon).", "optB88-vdW single point on a slab in our DFT code, with a search for lower electronic states, 2 runs (170 to 174 atoms): 123 to 130 s each on 16 vCPUs (AMD EPYC, Intel Xeon).", "RPBE single point on a slab in our DFT code, with a search for lower electronic states, 2 runs (170 to 174 atoms): 61 to 84 s each on 16 vCPUs (AMD EPYC).", "rev-vdW-DF2 force constants of an adsorbate by finite differences in our DFT code (174 atoms): 517 s on 16 vCPUs (AMD EPYC)."]}